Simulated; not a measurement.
{"formula": "Mg8RuIr2", "space_group": "Immm", "property": "relaxed structure and formation energy", "method": {"name": "r²SCAN", "program": "our DFT code", "known_error": "On alloys and other crystals with few anions or none in our tests, it missed measured formation enthalpies by 0.05 eV per atom and volumes by 1.5% on average. Its competing phases and elements may have used any of our builds. Put on one zero, their energies agreed within 0.13 meV per atom in nine of ten, but about one magnetic run in fifty ended in another state."}, "notes": ["A learned potential took the relaxation's first steps, and DFT finished it. No distortion of lower symmetry was looked for, except any that an order of spins or orbitals brings, so the crystal may be unstable against one.", "The values with spin–orbit coupling rest on a further run, with no atom moved. All the others leave it out. In our tests on six compounds, our DFT code and VASP differed by 0.01 eV per atom on average in the coupling's effect on the formation energy.", "The hull is built from a list of measured and predicted phases of these elements, in the same method. Most of those were relaxed by a learned potential and then loosely by DFT, which in a few left the potential's cell as it was.", "In our tests the cohesive energies of 22 transition metals missed by 0.4 eV per atom on average, and a compound carries its elements' errors in proportion.", "The states at the Fermi level are averaged over about 0.1 eV.", "A label such as Mg1 counts that element's sites, in the structure's order.", "The formation energy is relative to hcp Mg, hcp Ru and fcc Ir.", "Our list of phases has no other structure of this formula, so none was compared."], "structure": {"cell": {"a": 4.32, "b": 7.241, "c": 12.265}, "sites": [["Mg", "4g", 0, 0.3119, 0], ["Mg", "4i", 0, 0, 0.144], ["Mg", "8l", 0, 0.2152, 0.3443], ["Ru", "2b", 0, 0.5, 0.5], ["Ir", "4j", 0.5, 0, 0.2997]], "relaxed_in": "r²SCAN", "before_relaxation": {"source": "a calculated one from the Alexandria database", "space_group": "Immm", "cell": {"a": 4.346, "b": 7.29, "c": 12.398}, "sites": [["Mg", "4g", 0, 0.3121, 0], ["Mg", "4i", 0, 0, 0.1447], ["Mg", "8l", 0, 0.2159, 0.3446], ["Ru", "2b", 0, 0.5, 0.5], ["Ir", "4j", 0.5, 0, 0.3007]]}}, "values": {"formation_energy_eV_per_atom": -0.219, "energy_above_hull_meV_per_atom": 71, "cohesive_energy_eV_per_atom": 3.33, "band_gap_eV": 0.0, "states_at_fermi_level_per_eV_per_atom": 0.35, "unenhanced_sommerfeld_coefficient_mJ_per_K2_per_mol_of_atoms": 0.82, "density_g_per_cm3": 5.89, "volume_Å3_per_atom": 17.44, "magnetic_order": "none", "formation_energy_with_spin_orbit_eV_per_atom": -0.206, "band_gap_with_spin_orbit_eV": 0.0, "states_at_fermi_level_with_spin_orbit_per_eV_per_atom": 0.34, "dimensions_of_bonding": 3, "is_polar": false, "nearest_neighbours_Å": {"Mg–Ir": 2.72, "Mg–Mg": 2.72, "Mg–Ru": 2.79}, "neighbours": {"Mg1": "7 Mg (1 at 2.72, 2 at 2.87 and 4 at 2.89 Å), 2 Ir at 2.81 Å and 2 Ru at 3.13 Å", "Mg2": "2 Ru at 2.79 Å, 8 Mg (2 at 2.87, 2 at 2.91 and 4 at 2.99 Å) and 2 Ir at 2.88 Å [distorted cuboctahedron]", "Mg3": "3 Ir at 2.72 Å, 1 Ru at 2.81 Å and 8 Mg at 2.89 to 3.20 Å", "Ru": "12 Mg (4 at 2.79, 4 at 2.81 and 4 at 3.13 Å) [cuboctahedron]", "Ir": "10 Mg (6 at 2.72, 2 at 2.81 and 2 at 2.88 Å)"}, "shortest_distances_of_other_pairs_Å": {"Ru–Ir": 3.68}, "lowest_mixture_of_other_formulas": [{"formula": "Mg3Ir", "space_group": "P6_3cm", "share_of_atoms": 0.672, "formation_energy_eV_per_atom": -0.35, "structure_is_from": "the Materials Project"}, {"formula": "Mg3Ru2", "space_group": "P4_132", "share_of_atoms": 0.227, "formation_energy_eV_per_atom": -0.138, "structure_is_from": "the Materials Project"}, {"formula": "Mg44Ir7", "space_group": "F-43m", "share_of_atoms": 0.101, "formation_energy_eV_per_atom": -0.228, "structure_is_from": "the Materials Project"}], "energy_above_that_mixture_meV_per_atom": 71}, "notes_on_the_results": {"notes": ["No lower state came from starting with parallel or opposed spins."]}, "run_times": {"relaxation_and_ground_state": ["The learned potential PET-MAD, first guess at the structure, which DFT may not use (11 atoms): 14 s on 4 vCPUs (AMD EPYC).", "Our DFT code, r²SCAN single point, 7 runs (11 atoms): from 12 s (240 k-points, light settings) to 23 s (192 k-points, spin-polarised, light settings) on 4 vCPUs (AMD EPYC), summing to 2.0 min.", "Our DFT code, r²SCAN single point, 4 runs (22 atoms, spin-polarised, light settings): from 14 s (96 k-points) to 31 s (128 k-points) on 16 vCPUs (AMD EPYC), summing to 91 s.", "Our DFT code, r²SCAN relaxation (11 atoms, 225 k-points, 5 steps): 12 s on 16 vCPUs (AMD EPYC).", "Our DFT code, r²SCAN single point with band energies (11 atoms, 240 k-points, bands at 193 k-points): 12 s on 16 vCPUs (AMD EPYC).", "Our DFT code, r²SCAN single point with density of states (11 atoms, 135 k-points, 1,080-point k-mesh for the density of states): 10 s on 16 vCPUs (AMD EPYC).", "Our DFT code, r²SCAN+SOC single point with density of states (11 atoms, 135 k-points, 1,080-point k-mesh for the density of states): 30 s on 16 vCPUs (AMD EPYC).", "Together these used 50 vCPU-minutes."]}}